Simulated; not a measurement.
{"material": "OsB₂ on InGaAs₂(110)", "family": "metallic compounds on III–V and II–VI semiconductors", "design": {"semiconductor": "InGaAs2", "face": "(110)", "contact": "OsB2"}, "name": "OsB₂ on InGaAs₂(110)", "semiconductor": "InGaAs2", "semiconductor_face": "(110)", "contact": "OsB2", "contact_structure": "relaxed from COD 1510804", "contact_space_group": "Pmmn", "spin": "none, so any magnetic order is left out", "terminating_element": null, "segregated_element": null, "method": "Periodic cells of alternating semiconductor and contact, each with two interfaces and its own orientation of the contact, which takes the strain. The learned potential PET-MAD chose each cell's endings and arrangement. Our DFT code then relaxed all but the semiconductor's middle in r²SCAN (PAW, 480 eV). A barrier joins r²SCAN's Fermi level to the bulk's HSE06 band edges through the electrostatic potential in that middle, with spin–orbit coupling in the valence edge. It and the interface energy are means of the cell's two interfaces. The interface energy is against the bulk semiconductor and the strained contact, whose strain energy is the learned potential's, at the chemical potentials given, which are in the middle of any range that is left free, and against the pure element for any added atoms. That with no reservoir has each cell at the potentials that favour it least, of those that the two crystals allow with the difference between the two mixed elements held as given. A relaxation has settled once its forces are under 0.12 eV/Å and the next step promises under 0.03 eV, or once they are under 0.35 eV/Å and two steps have gained under 0.03 eV.", "check_against_measurements": {"summary": "This method failed its comparison with measurements on such contacts. Against 47 published barriers of cleanly laid contacts on III–V crystals, nearly all pure metals and two on an antimony-covered face, it was 0.30 eV off (root mean square), and 0.19 eV too low on average. The difference between two contacts on one crystal was 0.22 eV off, which is worse than the 0.17 eV of predicting none, though the difference between two semiconductors under one metal did beat that. These compounds, the ordered alloys and interface energies are unchecked. So these values are this method's, and aren't known to be a real contact's.", "properties": {}}, "notes": ["arsenic's chemical potential is against its layers as r²SCAN relaxed them, which lie much further apart than in grey arsenic", "every interface is clean and at 0 K; the search lets the outer 3 to 4 Å of each crystal mix, which for a reactive metal can take up most or all of the contact, as that may be only 11 Å thick", "the search is short and can miss the lowest arrangement, and the barriers have no image lowering or band bending", "the k-mesh is shifted to leave out the zone's centre, so states at a band's very edge aren't sampled; a negative barrier means that the Fermi level lies in the band, and its size is rough", "VASP supplied the band edges' small steps from the k-mesh to the true extrema, and the spin–orbit shift", "the two mixed elements' chemical potentials differ as the energies of formation of InAs and GaAs do, or as nearly as the contact allows", "InGaAs₂ is an ordered crystal, which stands for the alloy with equal parts"], "caution": "Some of these results are doubtful; see the notes after them.", "electron_barrier_eV": -0.28, "hole_barrier_eV": 0.8, "hse06_band_gap_eV": 0.52, "interface_energy_J_per_m2": 1.54, "interface_energy_with_no_reservoir_J_per_m2": 1.78, "values_are": "means over the cells", "cells_without_a_result": 0, "barrier_standard_error_eV": 0.09, "barrier_standard_error_is": "from these cells' scatter", "chemical_potentials_against_the_elements_eV": {"In": -0.36, "Ga": -0.49, "As": -0.36, "Os": -0.35, "B": -0.17}, "cells": [{"contact_face": "(010)", "contact_strains_percent": [2.9, 1.9], "area_angstrom2": 49.2, "formula": "As26B48Ga12In14Os28", "electron_barrier_eV": -0.16, "hole_barrier_eV": 0.68, "interface_energy_J_per_m2": 1.26, "k_mesh": [4, 4, 1], "largest_force_eV_per_angstrom": 0.024, "relaxation_settled": true, "thickest_mixed_layer_angstrom": 0.0, "contact_atoms": 76, "contact_atoms_over_3.6_angstrom_from_the_semiconductors": 52, "structure_from_the_learned_potential": {"lattice_angstrom": [[4.154, 5.92, 0.0], [-4.154, 5.92, 0.0], [-0.015, 5.918, 42.291]], "species": ["B", "B", "B", "B", "Os", "Os", "Os", "Os", "B", "B", "B", "B", "B", "B", "B", "B", "Os", "Os", "Os", "Os", "In", "In", "As", "As", "As", "As", "Ga", "Ga", "As", "As", "In", "In", "Ga", "Ga", "As", "As", "As", "In", "As", "In", "Ga", "As", "Ga", "As", "As", "In", "As", "In", "Ga", "As", "Ga", "As", "As", "In", "As", "In", "Ga", "As", "Ga", "As", "As", "As", "In", "In", "Ga", "Ga", "As", "As", "As", "As", "In", "In", "Os", "Os", "Os", "Os", "B", "B", "B", "B", "B", "B", "B", "B", "Os", "Os", "Os", "Os", "B", "B", "B", "B", "B", "B", "B", "B", "Os", "Os", "Os", "Os", "B", "B", "B", "B", "B", "B", "B", "B", "Os", "Os", "Os", "Os", "B", "B", "B", "B", "B", "B", "B", "B", "Os", "Os", "Os", "Os", "B", "B", "B", "B"], "cartesian_positions_angstrom": [[1.018, 7.912, -18.503], [1.018, 2.001, -18.497], [-3.139, 4.952, -18.495], [1.018, 4.952, -18.483], [-1.146, 2.01, -17.59], [-1.146, 4.947, -17.585], [-1.147, 7.911, -17.582], [3.008, 4.948, -17.557], [0.994, 7.933, -16.65], [0.998, 1.976, -16.636], [-3.135, 4.948, -16.627], [1.012, 4.951, -16.586], [2.135, 6.429, -16.169], [-2.021, 3.481, -16.167], [-2.022, 6.428, -16.164], [2.142, 3.483, -16.156], [0.003, 6.418, -15.454], [0.065, 0.504, -15.433], [0.002, 3.482, -15.404], [0.069, 9.391, -15.384], [2.135, 7.792, -14.037], [-2.031, 8.212, -13.943], [-0.716, 4.999, -13.596], [0.777, 10.916, -13.59], [2.085, 7.184, -11.493], [-2.067, 7.417, -11.415], [-0.07, 5.924, -11.336], [0.084, 11.849, -11.332], [-0.043, 4.542, -9.318], [0.058, 10.463, -9.317], [2.084, 8.808, -9.392], [-2.069, 8.97, -9.323], [-0.016, 5.924, -7.253], [0.023, 11.845, -7.252], [2.081, 7.262, -7.282], [-2.073, 7.312, -7.29], [0.0, 10.478, -5.193], [-2.077, 8.88, -5.193], [0.0, 4.557, -5.193], [-2.077, 2.96, -5.193], [-4.154, 5.92, -3.116], [-2.077, 7.283, -3.116], [0.0, 5.92, -3.116], [2.077, 7.283, -3.116], [0.0, 10.478, -1.038], [-2.077, 8.88, -1.038], [0.0, 4.557, -1.038], [-2.077, 2.96, -1.038], [-4.154, 5.92, 1.038], [-2.077, 7.283, 1.038], [0.0, 5.92, 1.038], [2.077, 7.283, 1.038], [0.0, 10.478, 3.116], [-2.077, 8.88, 3.116], [0.0, 4.557, 3.116], [-2.077, 2.96, 3.116], [-4.154, 5.92, 5.193], [-2.077, 7.283, 5.193], [0.0, 5.92, 5.193], [2.077, 7.283, 5.193], [-0.041, 10.456, 7.248], [0.035, 4.536, 7.249], [2.074, 8.938, 7.236], [-2.081, 8.817, 7.32], [0.066, 5.919, 9.261], [-0.078, 11.839, 9.259], [2.072, 7.397, 9.338], [-2.083, 7.178, 9.414], [0.763, 4.994, 11.513], [-0.727, 10.919, 11.517], [2.111, 8.206, 11.865], [-2.031, 7.796, 11.958], [0.058, 3.468, 13.305], [-0.009, 9.4, 13.327], [0.053, 6.423, 13.355], [-0.007, 0.497, 13.376], [-2.025, 3.481, 14.079], [2.12, 6.428, 14.084], [2.12, 3.479, 14.088], [-2.032, 6.425, 14.088], [-3.158, 4.95, 14.51], [1.003, 4.948, 14.549], [0.985, 7.895, 14.558], [0.981, 2.011, 14.572], [-1.156, 4.946, 15.477], [-1.157, 1.99, 15.504], [2.997, 4.945, 15.505], [-1.156, 7.927, 15.511], [-3.146, 4.948, 16.404], [1.004, 4.948, 16.416], [1.008, 7.916, 16.417], [1.008, 1.988, 16.423], [2.124, 3.475, 16.898], [2.126, 6.43, 16.892], [-2.029, 3.474, 16.889], [-2.025, 6.429, 16.886], [0.132, 3.473, 17.8], [0.135, 6.433, 17.798], [0.133, 9.396, 17.797], [0.135, 0.509, 17.795], [2.125, 3.472, 18.72], [2.127, 6.431, 18.717], [-2.03, 3.473, 18.716], [-2.028, 6.43, 18.714], [0.973, 4.953, 19.191], [0.972, 7.913, 19.19], [-3.18, 4.953, 19.191], [0.972, 1.991, 19.19], [2.971, 4.953, 20.106], [2.97, 7.913, 20.106], [-1.183, 4.953, 20.106], [-1.184, 7.912, 20.106], [0.973, 4.951, 21.02], [0.973, 7.911, 21.021], [-3.18, 4.951, 21.02], [0.973, 1.989, 21.02], [2.124, 3.472, 21.492], [2.126, 6.431, 21.495], [-2.031, 3.473, 21.496], [-2.029, 6.43, 21.498], [0.13, 3.474, 22.408], [0.133, 6.434, 22.411], [0.131, 9.398, 22.412], [0.133, 0.509, 22.414], [2.12, 3.474, 23.313], [2.123, 6.43, 23.319], [-2.032, 3.474, 23.322], [-2.029, 6.428, 23.325]]}, "structure_relaxed_in_r2scan": {"lattice_angstrom": [[4.154, 5.92, 0.0], [-4.154, 5.92, 0.0], [-0.022, 5.914, 42.287]], "species": ["B", "B", "B", "B", "Os", "Os", "Os", "Os", "B", "B", "B", "B", "B", "B", "B", "B", "Os", "Os", "Os", "Os", "In", "In", "As", "As", "As", "As", "Ga", "Ga", "As", "As", "In", "In", "Ga", "Ga", "As", "As", "As", "In", "As", "In", "Ga", "As", "Ga", "As", "As", "In", "As", "In", "Ga", "As", "Ga", "As", "As", "In", "As", "In", "Ga", "As", "Ga", "As", "As", "As", "In", "In", "Ga", "Ga", "As", "As", "As", "As", "In", "In", "Os", "Os", "Os", "Os", "B", "B", "B", "B", "B", "B", "B", "B", "Os", "Os", "Os", "Os", "B", "B", "B", "B", "B", "B", "B", "B", "Os", "Os", "Os", "Os", "B", "B", "B", "B", "B", "B", "B", "B", "Os", "Os", "Os", "Os", "B", "B", "B", "B", "B", "B", "B", "B", "Os", "Os", "Os", "Os", "B", "B", "B", "B"], "cartesian_positions_angstrom": [[1.045, 7.918, -18.497], [1.046, 2.006, -18.493], [-3.114, 4.957, -18.489], [1.05, 4.958, -18.482], [-1.106, 2.011, -17.6], [-1.121, 4.95, -17.607], [-1.106, 7.93, -17.59], [3.029, 4.955, -17.561], [1.049, 7.918, -16.633], [1.054, 2.003, -16.626], [-3.098, 4.956, -16.628], [1.034, 4.955, -16.619], [2.142, 6.435, -16.173], [-2.001, 3.482, -16.172], [-2.002, 6.437, -16.176], [2.146, 3.491, -16.162], [0.004, 6.402, -15.449], [0.06, 0.522, -15.444], [0.016, 3.504, -15.409], [0.065, 9.381, -15.403], [2.144, 7.793, -14.009], [-2.01, 8.149, -13.94], [-0.746, 4.98, -13.57], [0.695, 10.902, -13.563], [2.046, 7.182, -11.468], [-2.109, 7.392, -11.401], [-0.093, 5.915, -11.334], [0.03, 11.84, -11.33], [-0.054, 4.549, -9.296], [0.029, 10.47, -9.297], [2.065, 8.827, -9.399], [-2.088, 8.962, -9.333], [-0.024, 5.927, -7.249], [0.008, 11.848, -7.249], [2.069, 7.274, -7.286], [-2.085, 7.311, -7.288], [0.0, 10.478, -5.193], [-2.077, 8.88, -5.193], [0.0, 4.557, -5.193], [-2.077, 2.96, -5.193], [-4.154, 5.92, -3.116], [-2.077, 7.283, -3.116], [0.0, 5.92, -3.116], [2.077, 7.283, -3.116], [0.0, 10.478, -1.038], [-2.077, 8.88, -1.038], [0.0, 4.557, -1.038], [-2.077, 2.96, -1.038], [-4.154, 5.92, 1.038], [-2.077, 7.283, 1.038], [0.0, 5.92, 1.038], [2.077, 7.283, 1.038], [0.0, 10.478, 3.116], [-2.077, 8.88, 3.116], [0.0, 4.557, 3.116], [-2.077, 2.96, 3.116], [-4.154, 5.92, 5.193], [-2.077, 7.283, 5.193], [0.0, 5.92, 5.193], [2.077, 7.283, 5.193], [-0.049, 10.456, 7.225], [0.017, 4.536, 7.226], [2.062, 8.931, 7.238], [-2.093, 8.824, 7.314], [0.016, 5.913, 9.252], [-0.1, 11.827, 9.258], [2.035, 7.378, 9.319], [-2.119, 7.179, 9.385], [0.677, 4.975, 11.483], [-0.761, 10.893, 11.489], [2.127, 8.142, 11.859], [-2.029, 7.787, 11.928], [0.046, 3.454, 13.321], [-0.002, 9.417, 13.328], [0.042, 6.436, 13.362], [-0.015, 0.475, 13.368], [-2.027, 3.484, 14.08], [2.134, 6.43, 14.095], [2.134, 3.475, 14.091], [-2.03, 6.428, 14.092], [-3.139, 4.948, 14.538], [1.037, 4.95, 14.547], [1.036, 7.916, 14.544], [1.03, 1.992, 14.552], [-1.144, 4.949, 15.48], [-1.125, 2.003, 15.509], [3.014, 4.944, 15.526], [-1.126, 7.924, 15.519], [-3.124, 4.951, 16.401], [1.02, 4.95, 16.408], [1.026, 7.92, 16.412], [1.025, 1.992, 16.416], [2.142, 3.479, 16.915], [2.145, 6.428, 16.905], [-2.01, 3.484, 16.911], [-2.006, 6.422, 16.903], [0.142, 3.468, 17.792], [0.144, 6.438, 17.79], [0.137, 9.394, 17.789], [0.139, 0.517, 17.788], [2.128, 3.474, 18.716], [2.131, 6.431, 18.712], [-2.031, 3.476, 18.711], [-2.026, 6.432, 18.708], [0.975, 4.954, 19.204], [0.973, 7.913, 19.199], [-3.178, 4.954, 19.204], [0.972, 1.993, 19.198], [2.978, 4.951, 20.103], [2.979, 7.913, 20.103], [-1.181, 4.958, 20.103], [-1.178, 7.909, 20.103], [0.974, 4.954, 21.002], [0.972, 7.913, 21.007], [-3.179, 4.954, 21.002], [0.971, 1.993, 21.007], [2.126, 3.474, 21.49], [2.13, 6.431, 21.494], [-2.032, 3.476, 21.494], [-2.027, 6.432, 21.498], [0.14, 3.468, 22.413], [0.143, 6.438, 22.416], [0.135, 9.394, 22.416], [0.138, 0.517, 22.418], [2.14, 3.479, 23.29], [2.142, 6.428, 23.3], [-2.012, 3.484, 23.294], [-2.009, 6.422, 23.303]]}}, {"contact_face": "(011)", "contact_strains_percent": [2.9, 0.4], "area_angstrom2": 73.8, "formula": "As39B70Ga21In18Os40", "electron_barrier_eV": -0.46, "hole_barrier_eV": 0.98, "interface_energy_J_per_m2": 1.69, "k_mesh": [4, 2, 1], "largest_force_eV_per_angstrom": 0.074, "relaxation_settled": true, "thickest_mixed_layer_angstrom": 0.0, "contact_atoms": 110, "contact_atoms_over_3.6_angstrom_from_the_semiconductors": 73, "structure_from_the_learned_potential": {"lattice_angstrom": [[0.0, 5.92, 0.0], [-12.462, 0.0, 0.0], [1.337, 1.942, 41.282]], "species": ["B", "B", "B", "B", "B", "B", "B", "B", "B", "B", "B", "B", "B", "B", "B", "B", "Os", "Os", "Os", "Os", "Os", "Os", "Os", "Os", "B", "B", "B", "B", "As", "Ga", "Ga", "As", "As", "Ga", "As", "As", "As", "In", "In", "In", "Ga", "Ga", "Ga", "As", "As", "As", "As", "In", "As", "In", "As", "In", "Ga", "As", "Ga", "As", "Ga", "As", "As", "In", "As", "In", "As", "In", "Ga", "As", "Ga", "As", "Ga", "As", "As", "In", "As", "In", "As", "In", "Ga", "As", "Ga", "As", "Ga", "As", "As", "As", "As", "In", "In", "In", "Ga", "Ga", "As", "Ga", "As", "As", "In", "As", "In", "As", "As", "In", "Ga", "Ga", "As", "As", "Ga", "As", "B", "B", "Os", "Os", "Os", "Os", "Os", "Os", "Os", "Os", "B", "B", "B", "B", "B", "B", "B", "B", "B", "B", "B", "B", "B", "B", "B", "B", "Os", "Os", "Os", "Os", "Os", "Os", "Os", "Os", "B", "B", "B", "B", "B", "B", "B", "B", "B", "B", "B", "B", "B", "B", "B", "B", "Os", "Os", "Os", "Os", "Os", "Os", "Os", "Os", "B", "B", "B", "B", "B", "B", "B", "B", "B", "B", "B", "B", "B", "B", "B", "B", "Os", "Os", "Os", "Os", "Os", "Os", "Os", "Os"], "cartesian_positions_angstrom": [[-5.336, 4.54, -16.082], [-11.566, 1.589, -16.081], [-5.324, 1.59, -16.078], [-11.559, 4.545, -16.067], [-1.6, 6.024, -15.463], [-7.855, 3.066, -15.42], [-7.834, 6.019, -15.419], [-1.595, 3.08, -15.427], [-6.723, 1.59, -14.893], [-0.483, 4.535, -14.899], [-0.471, 1.608, -14.886], [-6.715, 4.531, -14.865], [-9.264, 6.03, -14.154], [-3.053, 6.067, -14.132], [-9.286, 3.058, -14.103], [-3.047, 3.048, -14.089], [-4.578, 4.556, -14.013], [-10.831, 4.549, -14.006], [-10.842, 1.587, -13.993], [-4.634, 1.603, -13.993], [-1.021, 6.04, -13.412], [-1.018, 3.054, -13.38], [-7.251, 3.017, -13.362], [-7.208, 6.039, -13.319], [-2.577, 4.551, -13.216], [-8.815, 4.515, -13.156], [-2.666, 1.6, -13.04], [-8.876, 1.593, -13.011], [-5.781, 1.683, -11.762], [-5.026, 5.15, -11.716], [-11.798, 5.144, -11.707], [-10.395, 1.434, -11.465], [-1.633, 1.511, -11.358], [-8.648, 5.627, -11.24], [-4.183, 4.643, -9.452], [-12.388, 4.607, -9.353], [-8.302, 4.458, -9.195], [-6.164, 2.935, -9.352], [-2.044, 3.104, -9.318], [-10.425, 2.934, -9.297], [-4.16, 5.941, -7.264], [-12.449, 5.946, -7.254], [-8.309, 5.913, -7.212], [-2.086, 1.389, -7.308], [-6.236, 1.343, -7.296], [-10.367, 1.335, -7.262], [-8.308, 4.557, -5.193], [-10.385, 2.96, -5.193], [-4.154, 4.557, -5.193], [-6.231, 2.96, -5.193], [-12.462, 4.557, -5.193], [-2.077, 2.96, -5.193], [-8.308, 0.0, -3.116], [-10.385, 1.363, -3.116], [-4.154, 0.0, -3.116], [-6.231, 1.363, -3.116], [-12.462, 0.0, -3.116], [-2.077, 1.363, -3.116], [-8.308, 4.557, -1.038], [-10.385, 2.96, -1.038], [-4.154, 4.557, -1.038], [-6.231, 2.96, -1.038], [-12.462, 4.557, -1.038], [-2.077, 2.96, -1.038], [-8.308, 0.0, 1.038], [-10.385, 1.363, 1.038], [-4.154, 0.0, 1.038], [-6.231, 1.363, 1.038], [-12.462, 0.0, 1.038], [-2.077, 1.363, 1.038], [-8.308, 4.557, 3.116], [-10.385, 2.96, 3.116], [-4.154, 4.557, 3.116], [-6.231, 2.96, 3.116], [-12.462, 4.557, 3.116], [-2.077, 2.96, 3.116], [-8.308, 0.0, 5.193], [-10.385, 1.363, 5.193], [-4.154, 0.0, 5.193], [-6.231, 1.363, 5.193], [-12.462, 0.0, 5.193], [-2.077, 1.363, 5.193], [-8.296, 4.548, 7.255], [-0.014, 4.537, 7.28], [-4.16, 4.558, 7.289], [-10.395, 2.973, 7.243], [-6.227, 2.955, 7.272], [-2.081, 2.948, 7.262], [-8.297, 5.956, 9.27], [-4.177, 5.998, 9.303], [-10.416, 1.27, 9.271], [-12.448, 5.801, 9.403], [-2.041, 1.293, 9.338], [-6.243, 1.438, 9.438], [-2.149, 3.033, 11.242], [-8.406, 4.612, 11.304], [-10.345, 2.879, 11.254], [-4.162, 4.678, 11.403], [-12.425, 4.439, 11.524], [-6.265, 3.077, 11.542], [-9.268, 5.128, 13.544], [-3.345, 5.141, 13.655], [-2.986, 1.996, 13.622], [-9.444, 2.045, 13.73], [-12.365, 5.029, 14.018], [-6.215, 2.084, 14.101], [-0.068, 2.06, 15.084], [-6.308, 5.025, 15.111], [-1.662, 0.599, 15.203], [-7.884, 0.614, 15.218], [-7.908, 3.528, 15.23], [-1.672, 3.485, 15.217], [-4.284, 2.064, 15.802], [-10.461, 5.022, 15.845], [-10.541, 2.064, 15.884], [-4.331, 5.016, 15.897], [-12.05, 3.589, 15.929], [-12.048, 0.533, 15.944], [-5.84, 3.52, 16.012], [-5.83, 0.598, 16.032], [-2.149, 5.008, 16.716], [-8.384, 5.028, 16.758], [-2.177, 2.053, 16.75], [-8.396, 2.07, 16.771], [-1.021, 3.559, 17.266], [-1.02, 0.55, 17.266], [-7.26, 3.538, 17.292], [-7.258, 0.598, 17.292], [-3.546, 2.055, 17.928], [-9.772, 5.021, 17.934], [-3.524, 5.012, 17.941], [-9.784, 2.062, 17.956], [-11.38, 0.562, 18.207], [-5.139, 0.574, 18.218], [-11.383, 3.556, 18.209], [-5.143, 3.527, 18.221], [-1.533, 2.058, 18.813], [-7.775, 2.073, 18.842], [-1.526, 5.017, 18.824], [-7.77, 5.032, 18.834], [-3.143, 0.574, 19.099], [-9.384, 0.581, 19.106], [-3.144, 3.537, 19.1], [-9.384, 3.55, 19.105], [-11.9, 2.059, 19.765], [-5.669, 2.054, 19.784], [-11.9, 5.018, 19.778], [-5.666, 5.015, 19.776], [-10.804, 0.576, 20.299], [-4.567, 0.576, 20.306], [-10.805, 3.538, 20.298], [-4.567, 3.531, 20.308], [-0.838, 2.052, 20.992], [-7.07, 2.051, 21.006], [-0.838, 5.01, 20.996], [-7.069, 5.011, 21.004], [-8.689, 0.566, 21.286], [-2.456, 0.567, 21.278], [-8.69, 3.527, 21.286], [-2.456, 3.526, 21.279], [-11.307, 2.06, 21.855], [-5.077, 2.058, 21.868], [-11.305, 5.02, 21.857], [-5.075, 5.018, 21.862], [-0.463, 0.575, 22.132], [-6.695, 0.573, 22.152], [-0.462, 3.535, 22.138], [-6.695, 3.534, 22.148], [-9.195, 2.048, 22.845], [-2.966, 2.048, 22.837], [-9.195, 5.01, 22.842], [-2.964, 5.008, 22.835], [-8.103, 0.568, 23.374], [-1.865, 0.568, 23.362], [-8.098, 3.525, 23.372], [-1.868, 3.523, 23.363], [-10.613, 2.05, 24.038], [-4.384, 2.043, 24.045], [-10.611, 5.012, 24.038], [-4.38, 5.008, 24.041], [-6.001, 0.562, 24.323], [-12.224, 0.571, 24.291], [-5.994, 3.526, 24.317], [-12.226, 3.537, 24.303], [-8.626, 2.048, 24.945], [-2.389, 2.045, 24.926], [-8.619, 4.999, 24.932], [-2.375, 5.003, 24.917]]}, "structure_relaxed_in_r2scan": {"lattice_angstrom": [[0.0, 5.92, 0.0], [-12.462, 0.0, 0.0], [1.339, 1.925, 41.262]], "species": ["B", "B", "B", "B", "B", "B", "B", "B", "B", "B", "B", "B", "B", "B", "B", "B", "Os", "Os", "Os", "Os", "Os", "Os", "Os", "Os", "B", "B", "B", "B", "As", "Ga", "Ga", "As", "As", "Ga", "As", "As", "As", "In", "In", "In", "Ga", "Ga", "Ga", "As", "As", "As", "As", "In", "As", "In", "As", "In", "Ga", "As", "Ga", "As", "Ga", "As", "As", "In", "As", "In", "As", "In", "Ga", "As", "Ga", "As", "Ga", "As", "As", "In", "As", "In", "As", "In", "Ga", "As", "Ga", "As", "Ga", "As", "As", "As", "As", "In", "In", "In", "Ga", "Ga", "As", "Ga", "As", "As", "In", "As", "In", "As", "As", "In", "Ga", "Ga", "As", "As", "Ga", "As", "B", "B", "Os", "Os", "Os", "Os", "Os", "Os", "Os", "Os", "B", "B", "B", "B", "B", "B", "B", "B", "B", "B", "B", "B", "B", "B", "B", "B", "Os", "Os", "Os", "Os", "Os", "Os", "Os", "Os", "B", "B", "B", "B", "B", "B", "B", "B", "B", "B", "B", "B", "B", "B", "B", "B", "Os", "Os", "Os", "Os", "Os", "Os", "Os", "Os", "B", "B", "B", "B", "B", "B", "B", "B", "B", "B", "B", "B", "B", "B", "B", "B", "Os", "Os", "Os", "Os", "Os", "Os", "Os", "Os"], "cartesian_positions_angstrom": [[-5.365, 4.578, -16.107], [-11.581, 1.61, -16.083], [-5.352, 1.632, -16.071], [-11.569, 4.574, -16.068], [-1.624, 6.063, -15.475], [-7.869, 3.1, -15.43], [-7.857, 6.061, -15.428], [-1.612, 3.106, -15.465], [-6.739, 1.621, -14.893], [-0.502, 4.566, -14.915], [-0.501, 1.625, -14.922], [-6.751, 4.568, -14.872], [-9.294, 6.049, -14.154], [-3.075, 6.117, -14.125], [-9.316, 3.085, -14.127], [-3.082, 3.071, -14.094], [-4.562, 4.596, -14.096], [-10.845, 4.569, -14.012], [-10.875, 1.598, -13.992], [-4.658, 1.642, -14.008], [-1.032, 6.1, -13.425], [-1.036, 3.081, -13.433], [-7.285, 3.051, -13.387], [-7.263, 6.067, -13.356], [-2.555, 4.582, -13.318], [-8.846, 4.524, -13.152], [-2.703, 1.642, -13.027], [-8.915, 1.632, -13.053], [-5.893, 1.726, -11.764], [-5.068, 5.244, -11.806], [-11.799, 5.21, -11.739], [-10.345, 1.438, -11.449], [-1.568, 1.613, -11.386], [-8.679, 5.542, -11.25], [-4.159, 4.66, -9.492], [-12.41, 4.602, -9.363], [-8.253, 4.442, -9.167], [-6.11, 2.917, -9.343], [-2.063, 3.059, -9.289], [-10.41, 2.957, -9.299], [-4.157, 5.905, -7.296], [-12.437, 5.926, -7.278], [-8.302, 5.92, -7.224], [-2.078, 1.363, -7.28], [-6.221, 1.338, -7.275], [-10.367, 1.341, -7.26], [-8.308, 4.557, -5.193], [-10.385, 2.96, -5.193], [-4.154, 4.557, -5.193], [-6.231, 2.96, -5.193], [-12.462, 4.557, -5.193], [-2.077, 2.96, -5.193], [-8.308, 0.0, -3.116], [-10.385, 1.363, -3.116], [-4.154, 0.0, -3.116], [-6.231, 1.363, -3.116], [-12.462, 0.0, -3.116], [-2.077, 1.363, -3.116], [-8.308, 4.557, -1.038], [-10.385, 2.96, -1.038], [-4.154, 4.557, -1.038], [-6.231, 2.96, -1.038], [-12.462, 4.557, -1.038], [-2.077, 2.96, -1.038], [-8.308, 0.0, 1.038], [-10.385, 1.363, 1.038], [-4.154, 0.0, 1.038], [-6.231, 1.363, 1.038], [-12.462, 0.0, 1.038], [-2.077, 1.363, 1.038], [-8.308, 4.557, 3.116], [-10.385, 2.96, 3.116], [-4.154, 4.557, 3.116], [-6.231, 2.96, 3.116], [-12.462, 4.557, 3.116], [-2.077, 2.96, 3.116], [-8.308, 0.0, 5.193], [-10.385, 1.363, 5.193], [-4.154, 0.0, 5.193], [-6.231, 1.363, 5.193], [-12.462, 0.0, 5.193], [-2.077, 1.363, 5.193], [-8.288, 4.556, 7.253], [-0.003, 4.543, 7.267], [-4.153, 4.571, 7.291], [-10.382, 2.969, 7.267], [-6.218, 2.954, 7.293], [-2.074, 2.954, 7.273], [-8.288, 5.945, 9.301], [-4.16, 6.004, 9.337], [-10.398, 1.278, 9.285], [-12.428, 5.803, 9.403], [-2.021, 1.304, 9.33], [-6.236, 1.437, 9.442], [-2.135, 3.054, 11.235], [-8.387, 4.57, 11.316], [-10.354, 2.856, 11.308], [-4.143, 4.712, 11.436], [-12.414, 4.468, 11.526], [-6.209, 3.066, 11.573], [-9.225, 5.1, 13.582], [-3.292, 5.076, 13.734], [-2.924, 1.99, 13.58], [-9.446, 2.072, 13.78], [-12.364, 5.023, 14.051], [-6.162, 2.064, 14.074], [-0.083, 2.063, 15.074], [-6.322, 5.021, 15.112], [-1.668, 0.595, 15.186], [-7.869, 0.629, 15.192], [-7.891, 3.522, 15.204], [-1.677, 3.5, 15.183], [-4.261, 2.055, 15.768], [-10.447, 5.036, 15.835], [-10.598, 2.065, 15.939], [-4.371, 5.018, 15.966], [-12.06, 3.595, 15.921], [-12.06, 0.534, 15.921], [-5.839, 3.513, 16.0], [-5.836, 0.598, 16.036], [-2.158, 5.009, 16.694], [-8.361, 5.031, 16.722], [-2.179, 2.054, 16.72], [-8.428, 2.069, 16.738], [-1.025, 3.568, 17.241], [-1.025, 0.535, 17.245], [-7.26, 3.526, 17.271], [-7.261, 0.61, 17.273], [-3.538, 2.047, 17.891], [-9.761, 5.029, 17.918], [-3.53, 5.007, 17.948], [-9.78, 2.067, 17.948], [-11.396, 0.537, 18.195], [-5.157, 0.598, 18.218], [-11.396, 3.6, 18.196], [-5.162, 3.481, 18.212], [-1.53, 2.042, 18.788], [-7.78, 2.084, 18.821], [-1.538, 5.001, 18.814], [-7.767, 5.041, 18.813], [-3.153, 0.58, 19.076], [-9.393, 0.579, 19.078], [-3.155, 3.519, 19.071], [-9.392, 3.556, 19.077], [-11.897, 2.067, 19.73], [-5.677, 2.048, 19.786], [-11.916, 5.026, 19.778], [-5.656, 5.009, 19.742], [-10.813, 0.583, 20.279], [-4.573, 0.577, 20.291], [-10.814, 3.549, 20.275], [-4.572, 3.518, 20.289], [-0.844, 2.066, 20.956], [-7.086, 2.048, 20.985], [-0.857, 5.03, 20.978], [-7.072, 5.008, 20.969], [-8.69, 0.557, 21.249], [-2.469, 0.605, 21.254], [-8.698, 3.52, 21.252], [-2.462, 3.554, 21.24], [-11.318, 2.07, 21.834], [-5.098, 2.037, 21.862], [-11.324, 5.029, 21.845], [-5.084, 4.993, 21.839], [-0.483, 0.593, 22.116], [-6.705, 0.562, 22.128], [-0.476, 3.543, 22.109], [-6.709, 3.532, 22.123], [-9.2, 2.051, 22.813], [-2.971, 2.073, 22.818], [-9.204, 5.01, 22.814], [-2.971, 5.025, 22.803], [-8.12, 0.568, 23.346], [-1.882, 0.591, 23.346], [-8.109, 3.535, 23.341], [-1.877, 3.545, 23.32], [-10.61, 2.06, 24.006], [-4.398, 2.07, 24.024], [-10.617, 5.026, 24.011], [-4.395, 5.025, 24.014], [-6.019, 0.6, 24.284], [-12.22, 0.598, 24.243], [-6.005, 3.56, 24.28], [-12.231, 3.546, 24.26], [-8.62, 2.057, 24.9], [-2.406, 2.088, 24.899], [-8.626, 4.992, 24.897], [-2.388, 5.007, 24.879]]}}, {"contact_face": "(010)", "contact_strains_percent": [2.8, 2.1], "area_angstrom2": 73.8, "formula": "As37B60Ga20In19Os36", "electron_barrier_eV": -0.23, "hole_barrier_eV": 0.75, "interface_energy_J_per_m2": 1.67, "k_mesh": [4, 4, 1], "largest_force_eV_per_angstrom": 0.047, "relaxation_settled": true, "thickest_mixed_layer_angstrom": 0.0, "contact_atoms": 96, "contact_atoms_over_3.6_angstrom_from_the_semiconductors": 59, "structure_from_the_learned_potential": {"lattice_angstrom": [[4.154, 5.92, 0.0], [-8.308, 5.92, 0.0], [-2.104, -0.377, 38.125]], "species": ["B", "B", "B", "B", "B", "B", "Os", "Os", "Os", "Os", "Os", "Os", "B", "B", "B", "B", "B", "B", "B", "B", "B", "B", "B", "B", "Os", "Os", "Os", "Os", "Os", "Os", "Ga", "As", "As", "Ga", "Ga", "As", "As", "Ga", "As", "In", "As", "As", "In", "In", "Ga", "Ga", "Ga", "As", "As", "As", "As", "In", "As", "In", "As", "In", "Ga", "As", "Ga", "As", "Ga", "As", "As", "In", "As", "In", "As", "In", "Ga", "As", "Ga", "As", "Ga", "As", "As", "In", "As", "In", "As", "In", "Ga", "As", "Ga", "As", "Ga", "As", "As", "As", "As", "In", "In", "In", "Ga", "Ga", "As", "As", "Ga", "As", "As", "As", "Ga", "As", "In", "In", "In", "In", "Os", "Os", "Os", "Os", "Os", "Os", "B", "B", "B", "B", "B", "B", "B", "B", "B", "B", "B", "B", "Os", "Os", "Os", "Os", "Os", "Os", "B", "B", "B", "B", "B", "B", "B", "B", "B", "B", "B", "B", "Os", "Os", "Os", "Os", "Os", "Os", "B", "B", "B", "B", "B", "B", "B", "B", "B", "B", "B", "B", "Os", "Os", "Os", "Os", "Os", "Os", "B", "B", "B", "B", "B", "B"], "cartesian_positions_angstrom": [[-0.228, 1.661, -16.501], [-5.743, 8.569, -16.483], [-2.99, 9.559, -16.474], [1.158, 6.602, -16.467], [-1.608, 5.609, -16.46], [-4.369, 4.628, -16.458], [-0.9, 3.537, -15.598], [1.911, 4.534, -15.578], [-3.661, 11.442, -15.565], [-2.285, 7.484, -15.548], [-5.013, 6.517, -15.549], [0.471, 8.487, -15.545], [-0.254, 1.635, -14.667], [-2.959, 9.559, -14.636], [-5.737, 8.57, -14.623], [1.129, 6.593, -14.608], [-1.624, 5.616, -14.589], [-4.35, 4.642, -14.58], [0.781, 3.18, -14.247], [-1.998, 2.23, -14.205], [-6.113, 5.192, -14.149], [-4.763, 10.108, -14.134], [-0.605, 7.186, -14.102], [-3.362, 6.193, -14.092], [0.106, 5.147, -13.474], [-6.814, 7.145, -13.468], [2.86, 6.19, -13.373], [-1.326, 9.152, -13.368], [-2.647, 4.19, -13.346], [-4.001, 8.143, -13.317], [-3.683, 10.73, -12.114], [0.635, 3.018, -12.026], [-1.713, 2.324, -11.897], [-4.388, 4.679, -11.557], [-1.459, 5.569, -11.556], [-2.226, 7.838, -11.526], [-5.281, 7.001, -11.514], [1.422, 5.554, -11.369], [-4.151, 10.604, -9.532], [-6.1, 8.788, -9.557], [0.036, 4.806, -9.379], [-4.137, 4.333, -9.144], [-1.978, 2.895, -9.273], [-2.223, 8.905, -9.144], [-4.1, 11.794, -7.31], [-4.198, 5.911, -7.245], [0.002, 5.976, -7.225], [-6.241, 7.316, -7.348], [2.152, 7.228, -7.234], [-2.124, 7.224, -7.209], [-4.154, 4.557, -5.193], [-2.077, 8.88, -5.193], [-4.154, 10.478, -5.193], [-6.231, 8.88, -5.193], [0.0, 4.557, -5.193], [-2.077, 2.96, -5.193], [-4.154, 5.92, -3.116], [-2.077, 7.283, -3.116], [-8.308, 5.92, -3.116], [-6.231, 7.283, -3.116], [0.0, 5.92, -3.116], [2.077, 7.283, -3.116], [-4.154, 4.557, -1.038], [-2.077, 8.88, -1.038], [-4.154, 10.478, -1.038], [-6.231, 8.88, -1.038], [0.0, 4.557, -1.038], [-2.077, 2.96, -1.038], [-4.154, 5.92, 1.038], [-2.077, 7.283, 1.038], [-8.308, 5.92, 1.038], [-6.231, 7.283, 1.038], [0.0, 5.92, 1.038], [2.077, 7.283, 1.038], [-4.154, 4.557, 3.116], [-2.077, 8.88, 3.116], [-4.154, 10.478, 3.116], [-6.231, 8.88, 3.116], [0.0, 4.557, 3.116], [-2.077, 2.96, 3.116], [-4.154, 5.92, 5.193], [-2.077, 7.283, 5.193], [-8.308, 5.92, 5.193], [-6.231, 7.283, 5.193], [0.0, 5.92, 5.193], [2.077, 7.283, 5.193], [-4.18, 4.41, 7.182], [-4.138, 10.419, 7.233], [0.006, 4.728, 7.366], [-6.303, 8.991, 7.176], [-1.976, 3.026, 7.244], [-2.114, 8.754, 7.35], [-4.328, 5.765, 9.163], [-4.151, 11.872, 9.181], [-6.246, 7.274, 9.12], [2.273, 7.456, 9.413], [0.169, 6.114, 9.534], [-2.301, 7.156, 9.54], [1.004, 4.587, 11.473], [-4.044, 10.837, 11.498], [-3.211, 8.482, 11.559], [-0.117, 8.364, 11.614], [-6.187, 8.104, 11.603], [-5.137, 5.046, 11.716], [-1.168, 1.903, 12.002], [-2.145, 5.698, 12.134], [2.546, 5.246, 13.33], [-7.162, 6.172, 13.403], [-4.364, 7.174, 13.47], [-0.257, 4.248, 13.519], [-1.596, 8.184, 13.534], [-3.038, 3.243, 13.54], [-5.074, 9.14, 14.158], [-2.312, 10.126, 14.208], [1.845, 7.149, 14.227], [0.474, 2.248, 14.235], [-0.904, 6.2, 14.302], [-3.712, 5.213, 14.304], [-4.079, 10.701, 14.643], [1.488, 3.823, 14.656], [-5.488, 5.786, 14.698], [0.113, 7.741, 14.739], [-1.311, 2.824, 14.734], [-2.687, 6.782, 14.759], [-6.16, 7.85, 15.618], [-0.626, 0.929, 15.635], [-3.433, 8.833, 15.637], [0.764, 5.86, 15.668], [-4.807, 3.897, 15.677], [-2.023, 4.877, 15.703], [-4.085, 10.72, 16.533], [1.471, 3.809, 16.539], [-5.471, 5.792, 16.56], [-1.298, 2.811, 16.568], [0.088, 7.756, 16.581], [-2.696, 6.778, 16.586], [-2.334, 10.137, 17.043], [1.857, 7.176, 17.051], [-5.086, 9.151, 17.035], [-3.709, 5.211, 17.066], [-0.919, 6.193, 17.064], [0.468, 2.242, 17.029], [-7.146, 6.106, 17.945], [-2.976, 3.149, 17.957], [2.556, 5.117, 17.942], [-4.373, 7.1, 17.96], [-1.594, 8.085, 17.958], [-0.206, 4.13, 17.945], [-2.317, 10.142, 18.865], [1.844, 7.178, 18.868], [-5.078, 9.156, 18.86], [-3.702, 5.209, 18.878], [-0.931, 6.192, 18.874], [0.463, 2.244, 18.856], [-5.479, 5.81, 19.352], [-1.31, 2.855, 19.347], [-4.087, 10.746, 19.351], [-2.705, 6.803, 19.361], [0.068, 7.784, 19.35], [1.458, 3.835, 19.34], [-4.799, 3.921, 20.265], [-0.64, 0.959, 20.258], [-3.41, 8.858, 20.27], [-2.033, 4.908, 20.27], [0.734, 5.885, 20.261], [-6.177, 7.862, 20.258], [-5.466, 5.809, 21.169], [-1.31, 2.851, 21.158], [-4.075, 10.752, 21.173], [-2.714, 6.798, 21.179], [0.047, 7.779, 21.156], [1.463, 3.834, 21.149]]}, "structure_relaxed_in_r2scan": {"lattice_angstrom": [[4.154, 5.92, 0.0], [-8.308, 5.92, 0.0], [-2.091, -0.418, 38.153]], "species": ["B", "B", "B", "B", "B", "B", "Os", "Os", "Os", "Os", "Os", "Os", "B", "B", "B", "B", "B", "B", "B", "B", "B", "B", "B", "B", "Os", "Os", "Os", "Os", "Os", "Os", "Ga", "As", "As", "Ga", "Ga", "As", "As", "Ga", "As", "In", "As", "As", "In", "In", "Ga", "Ga", "Ga", "As", "As", "As", "As", "In", "As", "In", "As", "In", "Ga", "As", "Ga", "As", "Ga", "As", "As", "In", "As", "In", "As", "In", "Ga", "As", "Ga", "As", "Ga", "As", "As", "In", "As", "In", "As", "In", "Ga", "As", "Ga", "As", "Ga", "As", "As", "As", "As", "In", "In", "In", "Ga", "Ga", "As", "As", "Ga", "As", "As", "As", "Ga", "As", "In", "In", "In", "In", "Os", "Os", "Os", "Os", "Os", "Os", "B", "B", "B", "B", "B", "B", "B", "B", "B", "B", "B", "B", "Os", "Os", "Os", "Os", "Os", "Os", "B", "B", "B", "B", "B", "B", "B", "B", "B", "B", "B", "B", "Os", "Os", "Os", "Os", "Os", "Os", "B", "B", "B", "B", "B", "B", "B", "B", "B", "B", "B", "B", "Os", "Os", "Os", "Os", "Os", "Os", "B", "B", "B", "B", "B", "B"], "cartesian_positions_angstrom": [[-0.238, 1.687, -16.52], [-5.75, 8.601, -16.497], [-3.0, 9.598, -16.492], [1.141, 6.633, -16.478], [-1.616, 5.639, -16.471], [-4.375, 4.659, -16.464], [-0.92, 3.559, -15.606], [1.919, 4.561, -15.574], [-3.686, 11.455, -15.575], [-2.296, 7.514, -15.574], [-5.011, 6.548, -15.563], [0.469, 8.51, -15.547], [-0.245, 1.657, -14.691], [-2.987, 9.585, -14.657], [-5.731, 8.591, -14.65], [1.127, 6.618, -14.622], [-1.641, 5.658, -14.606], [-4.366, 4.666, -14.586], [0.79, 3.188, -14.249], [-1.994, 2.226, -14.21], [-6.112, 5.203, -14.169], [-4.76, 10.124, -14.143], [-0.6, 7.198, -14.116], [-3.371, 6.219, -14.108], [0.096, 5.152, -13.504], [-6.798, 7.153, -13.483], [2.861, 6.208, -13.408], [-1.347, 9.177, -13.375], [-2.642, 4.21, -13.373], [-4.007, 8.172, -13.319], [-3.569, 10.787, -12.159], [0.627, 3.044, -12.039], [-1.73, 2.309, -11.9], [-4.355, 4.714, -11.564], [-1.454, 5.578, -11.562], [-2.216, 7.848, -11.509], [-5.296, 7.007, -11.501], [1.425, 5.614, -11.372], [-4.15, 10.653, -9.546], [-6.077, 8.818, -9.548], [0.031, 4.724, -9.349], [-4.132, 4.307, -9.135], [-1.974, 2.87, -9.237], [-2.243, 8.924, -9.13], [-4.093, 11.797, -7.311], [-4.195, 5.896, -7.259], [-0.02, 5.949, -7.237], [-6.227, 7.322, -7.338], [2.131, 7.192, -7.209], [-2.13, 7.223, -7.199], [-4.154, 4.557, -5.193], [-2.077, 8.88, -5.193], [-4.154, 10.478, -5.193], [-6.231, 8.88, -5.193], [0.0, 4.557, -5.193], [-2.077, 2.96, -5.193], [-4.154, 5.92, -3.116], [-2.077, 7.283, -3.116], [-8.308, 5.92, -3.116], [-6.231, 7.283, -3.116], [0.0, 5.92, -3.116], [2.077, 7.283, -3.116], [-4.154, 4.557, -1.038], [-2.077, 8.88, -1.038], [-4.154, 10.478, -1.038], [-6.231, 8.88, -1.038], [0.0, 4.557, -1.038], [-2.077, 2.96, -1.038], [-4.154, 5.92, 1.038], [-2.077, 7.283, 1.038], [-8.308, 5.92, 1.038], [-6.231, 7.283, 1.038], [0.0, 5.92, 1.038], [2.077, 7.283, 1.038], [-4.154, 4.557, 3.116], [-2.077, 8.88, 3.116], [-4.154, 10.478, 3.116], [-6.231, 8.88, 3.116], [0.0, 4.557, 3.116], [-2.077, 2.96, 3.116], [-4.154, 5.92, 5.193], [-2.077, 7.283, 5.193], [-8.308, 5.92, 5.193], [-6.231, 7.283, 5.193], [0.0, 5.92, 5.193], [2.077, 7.283, 5.193], [-4.187, 4.422, 7.173], [-4.129, 10.418, 7.216], [0.009, 4.715, 7.334], [-6.287, 8.986, 7.184], [-1.992, 3.03, 7.252], [-2.105, 8.75, 7.352], [-4.322, 5.756, 9.191], [-4.151, 11.876, 9.172], [-6.239, 7.258, 9.101], [2.267, 7.462, 9.402], [0.212, 6.057, 9.503], [-2.278, 7.154, 9.532], [0.966, 4.59, 11.457], [-4.053, 10.867, 11.479], [-3.236, 8.5, 11.551], [-0.116, 8.409, 11.607], [-6.209, 8.1, 11.586], [-5.123, 5.049, 11.718], [-1.171, 1.849, 11.998], [-2.152, 5.742, 12.124], [2.546, 5.255, 13.348], [-7.164, 6.207, 13.402], [-4.371, 7.191, 13.479], [-0.31, 4.279, 13.52], [-1.617, 8.216, 13.537], [-3.018, 3.294, 13.529], [-5.091, 9.145, 14.156], [-2.327, 10.146, 14.227], [1.836, 7.174, 14.221], [0.471, 2.264, 14.214], [-0.918, 6.223, 14.311], [-3.712, 5.232, 14.318], [-4.08, 10.688, 14.653], [1.482, 3.807, 14.638], [-5.479, 5.779, 14.709], [0.113, 7.753, 14.73], [-1.297, 2.814, 14.726], [-2.688, 6.775, 14.767], [-6.166, 7.848, 15.621], [-0.633, 0.933, 15.629], [-3.449, 8.826, 15.651], [0.765, 5.873, 15.654], [-4.806, 3.901, 15.679], [-2.008, 4.875, 15.717], [-4.083, 10.718, 16.537], [1.469, 3.806, 16.528], [-5.471, 5.78, 16.563], [-1.297, 2.804, 16.561], [0.094, 7.75, 16.57], [-2.693, 6.776, 16.593], [-2.33, 10.13, 17.061], [1.858, 7.163, 17.06], [-5.092, 9.149, 17.059], [-3.709, 5.201, 17.088], [-0.911, 6.196, 17.083], [0.465, 2.231, 17.042], [-7.14, 6.102, 17.962], [-2.974, 3.147, 17.959], [2.55, 5.11, 17.963], [-4.37, 7.095, 17.976], [-1.602, 8.075, 17.982], [-0.218, 4.124, 17.95], [-2.315, 10.137, 18.866], [1.843, 7.172, 18.863], [-5.075, 9.147, 18.867], [-3.699, 5.198, 18.883], [-0.928, 6.181, 18.875], [0.465, 2.24, 18.849], [-5.471, 5.794, 19.366], [-1.311, 2.85, 19.361], [-4.08, 10.737, 19.369], [-2.702, 6.789, 19.38], [0.072, 7.77, 19.362], [1.459, 3.818, 19.351], [-4.789, 3.916, 20.276], [-0.635, 0.951, 20.243], [-3.396, 8.849, 20.269], [-2.032, 4.895, 20.279], [0.73, 5.873, 20.26], [-6.169, 7.851, 20.259], [-5.46, 5.799, 21.168], [-1.301, 2.833, 21.161], [-4.074, 10.748, 21.181], [-2.71, 6.793, 21.184], [0.048, 7.766, 21.151], [1.466, 3.822, 21.142]]}}], "notes_on_the_results": {"notes": ["at electron barriers under 0.17 eV the Fermi level is inside r²SCAN's own conduction band, whose electrons may hold the barrier up", "the search could add or remove atoms at the chemical potentials given, as if from a reservoir, and the interface energy includes what that gained; had the two crystals been their only source, with pure elements left over or the alloy's proportions shifted, the same cells would give 1.78 J/m², or less if those elements reacted in turn", "the calculated gap is 0.2 to 0.4 eV narrower than the measured one"]}, "run_times": ["structure search with the learned potential PET-MAD, 4 runs (128 to 188 atoms): 763 to 1,184 s each on 16 vCPUs (AMD EPYC).", "r²SCAN relaxation in our DFT code, 3 runs (128 to 188 atoms): 186 to 380 s each on 16 vCPUs (AMD EPYC).", "r²SCAN single point in our DFT code (128 atoms): 407 s on 16 vCPUs (AMD EPYC).", "r²SCAN single point in our DFT code, 2 runs (172 to 188 atoms): 235 to 263 s each on 16 vCPUs (AMD EPYC)."]}